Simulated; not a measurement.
{"formula": "MgTa2O6", "space_group": "P4_2/mnm", "property": "point defect", "of": {"defect": "interstitial Mg"}, "method": {"name": "HSE06 supercell at one k-point, with the atoms held where r²SCAN left them after a search in PBEsol, and corrected for its size", "program": "VASP 6.6.1, with our DFT code for the band gap and the permittivities, and pydefect 0.10.1 for the correction", "known_error": "This sort of defect wasn't checked systematically, but donors' levels deeper than 0.1 eV were 0.3 eV from measured ones on average, and anion vacancies' 0.5 eV."}, "notes": ["Charges from +2 to 0 were calculated, in a supercell of 90 atoms whose images lie 10.3 Å apart. There, at one mean-value k-point, away from Γ, VASP relaxed six defect structures with PBEsol, and then, with r²SCAN, the best at each charge that the defect held. A relaxation stops, often at its first step in the second functional, once it is predicted to gain under 4 meV more in the first or 8 meV in the second, and that gain is counted. One that runs out of steps may have up to 50 meV left. The size correction (after Kumagai and Oba) uses a static permittivity of 31 to 32 by axis.", "Only its likeliest places were calculated, so a lower one may have been missed. Only the nearest neighbours are listed, so longer bonds may be left out.", "In such a compound of Ta, HSE06's gap may be too wide as well as too narrow, and the levels' depths err with it.", "The remaining notes are on the crystal's structure and ground state.", "A real form can lie above another if it is made at high pressure or temperature. DFT can also misrank two forms, as r²SCAN puts rutile above anatase, and hcp Co above bcc.", "In a wide-gap oxide of Ti, V, Nb, Ta, Mo or W, the gap in r²SCAN is typically 0 to 15% below the measured edge of absorption, by our tests."], "caution": "Some of these results are doubtful; see the notes after them.", "structure": {"cell": {"a": 4.724, "c": 9.191}, "sites": [["Mg", "2a", 0, 0, 0], ["Ta", "4e", 0, 0, 0.3322], ["O", "4f", 0.3106, 0.3106, 0], ["O", "8j", 0.2977, 0.2977, 0.3244]], "relaxed_in": "r²SCAN", "starting_structure": "a measured one from the Crystallography Open Database"}, "values": {"host_band_gap_eV": 4.4, "stable_charges": null, "transition_levels": [{"charges": "+2/+1", "above_valence_band_eV": null, "below_conduction_band_eV": null}, {"charges": "+1/0", "above_valence_band_eV": null, "below_conduction_band_eV": null}]}, "ground_state": {"method": "r²SCAN", "program": "our DFT code", "energy_above_hull_meV_per_atom": 6, "magnetic_order": "none"}, "notes_on_the_results": {"notes": ["VASP then ran HSE06 on two of the defect's structures and on the perfect cell, with the atoms held. Those are the states that were stable in r²SCAN or might become so, and the hybrid hasn't tested any other charge. The valence-band top is the perfect cell's highest level, moved by r²SCAN's step from its k-point to the true top, and the gap of 4.4 eV is HSE06's by our DFT code. These values leave out spin–orbit coupling, which hardly changes the ground state's gap.", "As the Fermi level rises through the gap, the defect's charge seems to go from +2 to +1, then 0. (+2/+1) isn't settled: at a charge of +1, the study in r²SCAN, with self-interaction taken out, traps its electron, and the hybrid binds it less than that study does, and by under 0.6 eV if at all, on a structure from that study. (+1/0) isn't settled: at a charge of +1, the study in r²SCAN, with self-interaction taken out, traps its electron, and the hybrid binds it less than that study does, and by under 0.6 eV if at all, on a structure from that study. It isn't known whether the defect can turn negative.", "Counting from the valence-band top, the study from r²SCAN's energies, in the same gap, has (+2/+1) at 3.88 eV; (+1/0) not settled. That study's energy at a charge of +1 isn't plain r²SCAN's, whose self-interaction tends to spread a carrier. The trapped electron's energy is taken from its orbital, as calculated in the same structure without that carrier.", "At a charge of +2, it has 6 O at 1.89 to 2.12 Å.", "With self-interaction taken out, the study in r²SCAN traps an electron 0.52 eV from the conduction-band bottom, at a charge of +1. Methods can differ by half an eV or more on such a carrier, even on one structure.", "These further numbers aren't settled. A state at a charge of +1 isn't counted, since a carrier is bound less than in r²SCAN with its self-interaction taken out. If it is counted, then by HSE06's own states, at +2 and +1, (+2/+1) lies 0.13 eV below the conduction-band bottom.", "The remaining notes are on the crystal's structure and ground state.", "The crystal lies 6 meV per atom above another structure of this formula, one built by analogy with a form of CdTa₂O₆, in space group Pbcn."]}, "run_times": {"this_property": ["Our DFT code, r²SCAN single point (18 atoms, 75 k-points): 5 s on 4 vCPUs (Intel Xeon 6975P-C).", "Our DFT code, HSE06 single point with band energies (18 atoms, 32 k-points, bands at 1 k-point): 23 s on 16 vCPUs (AMD EPYC).", "Our DFT code, r²SCAN single point with band energies (18 atoms, 108 k-points, bands at 4 k-points): 11 s on 4 vCPUs (AMD EPYC).", "Our DFT code, r²SCAN DFPT Γ-point phonons, permittivity and Born charges with their ground state (18 atoms, 75 k-points, further k-points of its own for the field's response): 22 s on 16 vCPUs (AMD EPYC).", "pydefect, finite-size charge corrections, 10 runs: 2 to 3 s each on 4 vCPUs, summing to 24 s.", "Its runs, timed or not, include those on the perfect crystal, and the semilocal search for the defect's structures."]}}